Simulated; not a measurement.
{"formula": "K2CeScTe4", "space_group": "P2/m", "property": "electric field gradients and quadrupole couplings", "method": {"name": "r²SCAN+rVV10", "program": "dft", "known_error": "In our tests on 74 crystals, none a known magnet or with a U, 83 quadrupole couplings lay typically 10% from the measured ones, but small ones can be far off, and in four salts with nearly degenerate d orbitals Fe's Mössbauer splittings were mostly 1.6 to 3 times too large."}, "notes": ["The gradients are for atoms at rest. Vzz is the tensor's principal value of largest size. A coupling is the size of eQVzz/h, for the isotope's tabulated quadrupole moment Q (Stone, IAEA, INDC(NDS)-0833, 2021). A site's number counts its element's sites in the structure's order.", "Spin–orbit coupling is left out, which can move the gradients at and beside Ce and Te. In our tests it moved some heavy elements' by next to nothing, and Bi's in Bi₂Se₃ by over half.", "The gradients are those of the magnetic state, whose order, uneven filling of the orbitals or slight distortion can give a site a gradient or an asymmetry that the structure's symmetry forbids. Where it makes a site's atoms differ, the largest is given. An NQR line leaves out the hyperfine field of that order, which would split it.", "The remaining notes are on the crystal's structure and ground state.", "r²SCAN leaves the 4f electron of trivalent Ce at the Fermi level, which can make an insulator a metal. A partly filled 4f shell has several states in r²SCAN, and a calculation can end in one that is up to 0.1 eV per atom above the lowest.", "Beside the open 4f shell of trivalent Ce, Eu or Yb, the gap in r²SCAN+rVV10 usually opens at the 4f levels, and was 4 to 8 times too narrow in our tests on five oxides.", "r²SCAN+rVV10 can choose the wrong magnetic order, or give one to a crystal that really has none."], "caution": "Some of these results are doubtful; see the notes after them.", "structure": {"cell": {"a": 7.753, "b": 4.459, "c": 8.483, "beta": 107.6}, "sites": [["K", "1a", 0, 0, 0], ["K", "1e", 0.5, 0.5, 0], ["Ce", "1f", 0, 0.5, 0.5], ["Sc", "1g", 0.5, 0, 0.5], ["Te", "2m", 0.2569, 0, 0.7135], ["Te", "2n", 0.2823, 0.5, 0.2958]], "relaxed_in": "r²SCAN+rVV10", "starting_structure": "a calculated one from the Alexandria database"}, "values": {"sites": {"K1": {"Vzz_1e21_V_per_m2": -0.81, "asymmetry": 0.16, "isotope": "39K", "quadrupole_coupling_size_MHz": 1.18, "highest_NQR_line_MHz": 0.592}, "K2": {"Vzz_1e21_V_per_m2": -1.06, "asymmetry": 0.25, "isotope": "39K", "quadrupole_coupling_size_MHz": 1.55, "highest_NQR_line_MHz": 0.784}, "Ce": {"Vzz_1e21_V_per_m2": null}, "Sc": {"Vzz_1e21_V_per_m2": 0.46, "asymmetry": 0.72, "Vzz_axis": "at 76° to its shortest bond (to Te)", "isotope": "45Sc", "quadrupole_coupling_size_MHz": 2.43, "highest_NQR_line_MHz": 0.492}, "Te1": {"Vzz_1e21_V_per_m2": 9.25, "asymmetry": 0.27}, "Te2": {"Vzz_1e21_V_per_m2": -9.79, "asymmetry": 0.42}}}, "ground_state": {"method": "r²SCAN+rVV10", "program": "dft", "energy_above_hull_meV_per_atom": 23, "magnetic_order": "antiferromagnetic", "kind_of_order_is_decided_in_this_method": false}, "notes_on_the_results": {"notes": ["In 10²¹ V/m², Vzz comes out as +1.81 (asymmetry 0.87) at Ce. That isn't given as a value, since the f shell may be partly filled, and this calculation can't be relied on for which of its orbitals are filled.", "Where the asymmetry is near 1, Vzz's sign and axis say little.", "The remaining notes are on the crystal's structure and ground state.", "The magnetic order is undecided, since the lowest states are too close to rank with confidence."]}, "run_times": {"this_property": ["r²SCAN+rVV10 single point with electric field gradients (16 atoms, 72 k-points, spin-polarised): 43 s on 16 vCPUs (AMD EPYC)."]}}